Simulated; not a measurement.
{"formula": "Ni2Te", "space_group": "P-3m1", "property": "band gap", "method": {"name": "HSE06, without phonons or spin–orbit coupling", "program": "dft", "known_error": "In our tests HSE06 closed several narrow gaps, of up to 0.3 eV, and an optical one of 0.75 eV. A zero can also be false where the real crystal has a lower symmetry."}, "notes": ["The calculation keeps the crystal's symmetry, so it could miss a gap that needs orbitals or charges to order, or atoms to pair."], "values": {"band_gap_eV": 0.0, "band_gap_with_spin_orbit_eV": null}, "structure": {"cell": {"a": 3.976, "c": 7.435}, "sites": [["Ni", "2c", 0, 0, 0.1614], ["Ni", "2d", "1/3", "2/3", 0.0561], ["Te", "2d", "1/3", "2/3", 0.7121]], "relaxed_in": "r²SCAN+rVV10", "starting_structure": "a calculated one from the Alexandria database"}, "ground_state": {"method": "r²SCAN+rVV10", "program": "dft", "energy_above_hull_meV_per_atom": 15, "band_gap_eV": 0.0, "band_gap_with_spin_orbit_eV": 0.0, "magnetic_order": "none"}, "notes_on_the_results": {"notes": ["HSE06 with spin–orbit coupling wasn't run, since so plain a metal would have no gap with it either."]}, "run_times": {"this_property": ["HSE06 single point with band energies (6 atoms, 196 k-points, bands at 9 k-points): 1.7 min on 16 vCPUs (AMD EPYC).", "HSE06 single point (6 atoms, 196 k-points): 30 s on 16 vCPUs (AMD EPYC).", "Together these used 35 vCPU-minutes."]}}